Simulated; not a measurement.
{"formula": "LiTl2AgS4", "space_group": "I-4", "property": "Bader charges", "method": {"name": "r²SCAN+rVV10, with Bader's analysis of the density", "program": "our DFT code", "known_error": "In our tests on over 100 crystals, our DFT code's and VASP's mean charges of an element differed by 0.01 e in the median, and by about 0.3 e at most, in perchlorates, where our DFT code's match a calculation with all the electrons."}, "notes": ["A Bader charge is not an oxidation state: in a salt it's usually smaller, and in an alloy it also counts how the atoms share the space.", "Our own script averages the atoms' charges, and gives any maximum of the density on a bond between two like atoms of a non-metal or metalloid to those atoms.", "The values leave out spin–orbit coupling.", "The remaining notes are on the crystal's structure and ground state.", "r²SCAN+rVV10 puts Cu's and Ag's filled d levels too high, so such a compound's gap is typically 0.6 to 1.1 eV too narrow, and can close."], "values": {"mean_charges_e": {"Li": 0.88, "Tl": 0.95, "Ag": 0.42, "S": -0.8}, "mean_basin_volumes_Å3": {"Li": 3.6, "Tl": 24.1, "Ag": 22.5, "S": 30.0}}, "structure": {"cell": {"a": 5.807, "c": 11.531}, "sites": [["Li", "2a", 0, 0, 0], ["Tl", "2b", 0, 0, 0.5], ["Tl", "2c", 0, 0.5, 0.25], ["Ag", "2d", 0, 0.5, 0.75], ["S", "8g", 0.239, 0.2417, 0.8788]], "relaxed_in": "r²SCAN+rVV10", "starting_structure": "a calculated one from the Open Quantum Materials Database"}, "ground_state": {"method": "r²SCAN+rVV10", "program": "our DFT code", "energy_above_hull_meV_per_atom": 12, "magnetic_order": "none"}, "run_times": {"this_property": ["Our DFT code, r²SCAN+rVV10 single point with Bader charges (8 atoms, 200 k-points): 18 s on 4 vCPUs (AMD EPYC)."]}}